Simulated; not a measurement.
{"formula": "Ce3Pd3Bi4", "space_group": "I-43d", "property": "sound speeds, the Debye temperature, and rough estimates of the thermal conductivity", "method": {"name": "Christoffel's equation for sound, starting from the crystal as relaxed in optB86b-vdW", "program": "VASP 6.6.1", "run_in": "optB86b-vdW", "by_quantity": ["Debye temperature, longitudinal speed of sound, transverse speed of sound: optB86b-vdW, from the elastic constants"], "in_general": "The elastic constants, from strained cells in the ground state's own method, give the speeds and the Debye temperature. Cahill's model gives the conductivity of a glass, and Slack's formula a rough one for the crystal, with no scattering calculated and the anharmonicity guessed from Poisson's ratio. In our test on 51 measured crystals, with r²SCAN's elastic constants, Slack's was typically off by a factor of 2.6, either way. The ground state's own program gives the stresses. Our own scripts fit the elastic constants to them, and apply the published formulas."}, "values": {"longitudinal_sound_speed_of_a_polycrystal_in_km/s": 3.53, "shear_sound_speed_of_a_polycrystal_in_km/s": 1.85, "Debye_mean_of_the_sound_speeds_in_km/s": 2.07, "highest_sound_speed_in_any_direction_in_km/s": 3.56, "lowest_sound_speed_in_any_direction_in_km/s": 1.81, "acoustic_impedance_of_a_polycrystal_in_MRayl": 37.2, "Debye_temperature_from_the_elastic_constants_in_K": 212, "least_lattice_thermal_conductivity_at_300_K_by_Cahill's_model_in_W/(m_K)": 0.46, "lattice_thermal_conductivity_at_300_K_by_Slack's_formula_in_W/(m_K)": 1.8}, "structure": {"cell": {"a": 9.976}, "sites": [["Ce", "12a", 0.375, 0, 0.25], ["Pd", "12b", 0.875, 0, 0.25], ["Bi", "16c", 0.087, 0.087, 0.087]], "relaxed_in": "optB86b-vdW", "starting_structure": "a calculated one from the Materials Project"}, "notes_on_the_results": {"notes": ["Sound, from the elastic constants by VASP's optB86b-vdW: in a polycrystal 3.53 km/s lengthwise and 1.85 in shear, from a bulk modulus of 83.3 GPa, a shear modulus of 36.2 GPa and a density of 10.54 g/cm³. Its acoustic impedance is 37.2 MRayl.", "The three waves' speeds in km/s are 3.50, 1.89 and 1.89 along a. Over all directions they range from 1.81 to 3.56.", "Debye temperature: 212 K, from a mean speed of 2.07 km/s, which is over the single crystal's directions and weights the slowest waves most.", "Cahill's model gives 0.46 W/(m K) at 300 K for the conductivity that its lattice would have as a glass, which is roughly the least that it could have.", "Slack's formula gives 1.8 W/(m K) at 300 K, for 20 atoms in the primitive cell and a Grüneisen parameter of 1.84, which is only guessed from Poisson's ratio, 0.31. No scattering of phonons was calculated."]}, "run_times": {"this_calculation": ["The learned potential PET-OMat, finite-difference Hessian to precondition DFT's relaxation, 2 runs (20 atoms): 13 to 14 s each on 4 vCPUs (AMD EPYC).", "VASP, optB86b-vdW relaxation in a fixed cell for the elastic constants, 2 runs (20 atoms, 7×7×7 k-mesh): 77 min (3 steps) and 82 min (5 steps) on 32 vCPUs.", "Together these used 85 vCPU-hours."]}}